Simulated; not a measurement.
{"formula": "KFeGe2O6", "space_group": "C2/c", "property": "refractive index and optical absorption", "method": {"name": "r²SCAN+U by independent particles, moved to HSE06's gap, without excitons, local fields, phonons or spin–orbit coupling", "program": "dft", "known_error": "We have no test on magnets, and in our tests on 54 other crystals with direct gaps over 1.2 eV, it missed the refractive index measured below the gap by 3% on average."}, "notes": ["In a magnet one shift for all transitions is crude, and those within an ion's own shell, which colour many such crystals, are missing.", "The onsets share the error of HSE06's gap. In our tests on 44 magnetic insulators of 3d metals, HSE06 missed the measured gap, mostly an edge of absorption, by 0.7 eV on average, and was usually too wide.", "The remaining notes are on the crystal's structure and ground state.", "In our tests on oxides, the gap in r²SCAN with a U missed measured ones by 0.5 eV on average, and was about as often too wide as too narrow.", "r²SCAN+U can choose the wrong magnetic order, or give one to a crystal that really has none."], "values": {"refractive_index_at_long_wavelengths": 1.85, "electronic_permittivity": 3.41, "refractive_index_at_589_nm": 1.89, "refractive_index_at_589_nm_by_polarisation": {"at 4° from c": 1.84, "along b": 1.9, "nearly perpendicular to the bc plane": 1.92}, "birefringence_at_long_wavelengths": 0.068, "birefringence_at_589_nm": 0.08, "abbe_number": 26, "onset_of_direct_absorption_at_1_per_μm_eV": 4.26, "onset_above_band_gap_eV": 0.06, "onset_of_direct_absorption_at_10_per_μm_eV": 4.46, "direct_absorption_at_589_nm_per_μm": 0, "efficiency_of_an_ideal_solar_cell_0.5_μm_thick_by_direct_absorption_percent": 0.0}, "structure": {"cell": {"a": 10.125, "b": 9.255, "c": 5.563, "beta": 105.64}, "sites": [["K", "4e", 0, 0.194, 0.25], ["Fe", "4e", 0, 0.5995, 0.25], ["Ge", "8f", 0.2166, 0.092, 0.8058], ["O", "8f", 0.105, 0.4329, 0.1155], ["O", "8f", 0.1471, 0.0111, 0.0308], ["O", "8f", 0.1466, 0.2629, 0.7341]], "relaxed_in": "r²SCAN+U (U = 2.5 eV on Fe)", "starting_structure": "a calculated one from the Open Quantum Materials Database"}, "ground_state": {"method": "r²SCAN+U", "program": "dft", "energy_above_hull_meV_per_atom": 23, "magnetic_order": "antiferromagnetic"}, "notes_on_the_results": {"notes": ["Every transition is moved up by 1.12 eV, which makes the least direct gap 4.20 eV, as in HSE06. That is also its band gap.", "The transition across r²SCAN+U's least direct gap is weak: its Kane energy 2|p|²/m is 0.01 eV, as a mean over polarisations. That is summed over the 2 transitions within about 0.03 eV of the lowest. The first transition at that point whose mean Kane energy is 1 eV or more lies 1.87 eV higher.", "The polarisations' onsets lie close together: their spread, from where one reaches 1 per μm to where all do, is 0.05 eV.", "Up to 11 eV, the mean ε₂, smoothed by 0.1 eV, has peaks of 2.8 at 5.2 eV, 2.0 at 6.7 eV and 2.5 at 8.8 eV."]}, "run_times": {"this_property": ["HSE06 single point with band energies (40 atoms, 12 k-points, bands at 9 k-points, spin-polarised): 2.2 min on 16 vCPUs (Intel Xeon).", "r²SCAN+U single point with independent-particle optics (40 atoms, 84 k-points, 310 bands, k·p interpolation between the k-points, spin-polarised): 3.9 min on 16 vCPUs (Intel Xeon).", "r²SCAN+U single point with independent-particle optics (40 atoms, 84 k-points, 1 k-point for the optics, 81 empty bands, spin-polarised): 2.3 min on 16 vCPUs (Intel Xeon).", "Together these used 2.2 vCPU-hours."]}}